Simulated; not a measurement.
{"formula": "MnPd6Pt2", "space_group": "C2/m", "property": "magnetic ground state among collinear orders", "method": {"name": "r²SCAN", "program": "dft", "known_error": "On metals of V to Ni other than oxides and halides in our tests, it told rightly whether a magnet has a net moment or is an antiferromagnet in 82 of 96, made strong magnets' net moments 14% too large on average, and gave moments to 13 of 22 that have no magnetic order. Its competing phases and elements may have used any of our builds. Put on one zero, their energies agreed within 0.13 meV per atom in nine of ten, but about one magnetic run in fifty ended in another state."}, "notes": ["The moments are spins alone, and a site's is that within a sphere whose radius is about 0.4 of its atom's shortest bond.", "A label such as Pd1 counts that element's sites, in the structure's order.", "The values with spin–orbit coupling rest on a further run, with no atom moved and the spins started along c. All the others leave it out.", "Plain r²SCAN's moments in the antiferromagnetic metals that we tested were about right where the measured ones are large, but 1 to 2 μB too high where those are about 2 μB or less. Plain r²SCAN also gives moments, small or large, to many metals that have no magnetic order."], "caution": "Some of these results are doubtful; see the notes after them.", "values": {"magnetic_order": "antiferromagnetic", "kind_of_order_is_decided_in_this_method": true, "net_moment_μB_per_formula_unit": 0.0, "site_moments_μB": {"Mn": [4.1, -4.1], "Pd1": [0.14, -0.14], "Pd3": [0.11, -0.11], "Pt": [0.12, -0.12]}, "with_spin_orbit": {"sizes_of_spin_moments_μB": {"Mn": 4.09}}, "without_it_on_the_same_k_points": {"sizes_of_spin_moments_μB": {"Mn": 4.1}}, "list_of_orders": [{"order": "parallel spins", "energy_meV_per_magnetic_atom": 0}, {"order": "the ground state's order (spins opposed in none of the Mn–Mn pairs at 3.92 Å, all at 4.80 Å and none at 8.27 Å)", "energy_meV_per_magnetic_atom": 2.1}, {"order": "spins opposed in none of the Mn–Mn pairs at 3.92 Å, all at 4.80 Å and all at 8.27 Å", "energy_meV_per_magnetic_atom": 3.6}, {"order": "spins opposed in none of the Mn–Mn pairs at 3.92 Å, half at 4.80 Å and all at 8.27 Å", "energy_meV_per_magnetic_atom": 11.9}, {"order": "spins opposed in all of the Mn–Mn pairs at 3.92 Å, half at 4.80 Å and none at 8.27 Å", "energy_meV_per_magnetic_atom": 26}]}, "structure": {"cell": {"a": 8.729, "b": 3.924, "c": 8.25, "beta": 107.96}, "sites": [["Mn", "2a", 0, 0, 0], ["Pd", "4i", 0.002, 0, 0.6712], ["Pd", "4i", 0.3317, 0, 0.1103], ["Pd", "4i", 0.3334, 0, 0.4448], ["Pt", "4i", 0.3374, 0, 0.781]], "relaxed_in": "r²SCAN", "starting_structure": "a calculated one from the Alexandria database"}, "ground_state": {"method": "r²SCAN", "program": "dft", "energy_above_hull_meV_per_atom": 24}, "notes_on_the_results": {"notes": ["By their coarse meshes of k-points, the list's energies can be several meV off.", "Spins are parallel out to 3.92 Å, and opposed in all of the Mn–Mn pairs at 4.79 Å. The spins form alternating (100) layers, 4.2 Å apart.", "This is the lowest state found from nine collinear starts. The list's distances and energies, per Mn, are from rougher runs with fewer k-points, on the structure relaxed from parallel spins. With the two compared states relaxed and with the full k-points, this state lies 4.0 meV per Mn below parallel spins. The list leaves out further states, from +19.9 up."]}}